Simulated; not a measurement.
{"what": "The passage of one Na atom through monolayer h-BN with a four-atom hole (one N and its three neighbours) whose 6 rim atoms each carry one H.", "series": ["Metals through monolayer h-BN with a four-atom hole (one N and its three neighbours) whose 6 rim atoms each carry one H (the metal changes)", "Na through openings in monolayer h-BN (the opening changes)"], "method": "Plane-wave PAW DFT in our DFT code, with a smooth cutoff about 510 eV, Gaussian smearing of 0.01 eV, a dipole correction and a search for lower electronic states at each minimum and top. Structures, and every value that names no other method, are from r²SCAN+rVV10 on Γ alone, at its own lattice constant. The values of HSE06+rVV10, rev-vdW-DF2, RPBE are single points at those structures, and not their own minima or saddles. HSE06's rVV10 has our DFT code's own fitted damping. RPBE has no dispersion. The periodic cell is neutral, with one guest, and the sheet free-standing, with no substrate, metal film or field. Energies are static, with no zero-point or thermal terms, and with collinear spin and no spin–orbit coupling.", "search": "The learned potential PET-MAD-S 1.6 proposed the structures: it dropped the atom on up to ten spots of each face (or of one, where they're alike) and put it at 16 random places in the sheet, all within 3.1 Å of the defect's middle, and relaxed 8 ways through, of which 3 had their minima relaxed in DFT. The minima and tops given here were then relaxed in r²SCAN+rVV10, with every atom free and the cell fixed, the tops by a climbing elastic band. The atom was also dropped into the widest channel in r²SCAN+rVV10 itself. The path is the lowest over all those hops, which may be joined through copies by symmetry. Hops that looked far lower than the highest weren't climbed. No path was tried on which the atom stays behind in place of one of the sheet's, so a lower route may exist.", "lab_check": "The barriers are unchecked, as we found no measured one for a metal's passage through a known opening. Against related measurements, mostly on supported sheets or bulk crystals, r²SCAN+rVV10 missed two of our marks. Taking a top under the free atom's energy plus 0.3 eV as passable, it gave 4 of 5 reported outcomes (3 of them inferred with DFT's help), but not the only one that was blocked, Au at bilayer silica. For K on graphene it gave a binding 46% (0.46 eV) stronger, and a height just over 7% lower, than those on graphite, against marks of 25% and 7%. It met our marks on 6 bond lengths in graphene's holes (1.2% off on average; 4 are EXAFS fits of N-doped carbon powders) and on adatoms' sites and magnetism (5 of 6 right, but not Co's site).", "known_errors": "The search can miss a lower path or minimum. A second one, with other random starts and twice the effort, moved 5 of 58 random cases' barriers by over 0.1 eV: one down by 0.4 eV (53%), and four up by 8 to 14%. Another learned potential led DFT to a barrier over 0.1 eV lower in 2 of 27 (by 4 to 5%), and to such a deeper minimum in 1 of 28 (by 7% of its binding). Cells about twice as large moved 10 barriers by 0.05 eV on average (1.5% of their mean, but 45% of the smallest), and their binding energies by up to 7%, though the cases that depend most on the k-mesh weren't among them. In 4 cases VASP, on the same structures, differed by up to 0.02 eV in the barrier (at most 8%) and up to 0.13 eV in the binding energy (29% of that one).", "definitions": "A minimum counts if the guest has pulled none of the sheet's atoms from its place and lies within 3.9 Å of the defect's axis, or else only where no other was found. A landing is the lowest such one that an atom dropped from that side relaxed into, which can lie within the sheet, or at which the proposed paths stopped at over 0.5 Å from the middle on that side, if the way from there has the same top. A barrier is the path's top over that landing, so it leaves out the energy to get away again afterwards. The binding energy is the free atom's and the empty sheet's, less that of the deepest minimum that counts, which needn't lie on the path. A height is over the sheet's middle plane, as that lies about the atom. The solid metal is bcc Na.", "empty_sheet": {"cell": "B33N35H6", "unstrained_lattice_constant_A": 2.499, "faces_are_alike": true, "widest_straight_channel_radius_to_the_nuclei_A": 1.78, "buckling_A": 1.79, "cell_moment_muB": {"r²SCAN+rVV10": 0.0, "HSE06+rVV10": 0.0, "rev-vdW-DF2": 0.0, "RPBE": 0.0}, "highest_filled_and_lowest_empty_level_from_the_upper_vacuum_eV": {"r²SCAN+rVV10": [-5.99, -0.99], "HSE06+rVV10": [-6.55, -1.15]}, "about": "This is the lowest form that was found from starts near the plain cut. One whose atoms have hopped to other sites could be lower.", "largest_move_as_the_opening_relaxed_A": 1.51}, "free_atom_moment_muB": {"r²SCAN+rVV10": 1.0, "HSE06+rVV10": 1.0, "rev-vdW-DF2": 1.0, "RPBE": 1.0}, "energies": {"barrier_from_above_eV": {"r²SCAN+rVV10": 1.21, "HSE06+rVV10": 1.34, "rev-vdW-DF2": 1.24, "RPBE": 1.26}, "binding_energy_eV": {"r²SCAN+rVV10": 0.19, "HSE06+rVV10": 0.18, "rev-vdW-DF2": 0.2, "RPBE": -0.02}, "top_over_the_free_atom_eV": {"r²SCAN+rVV10": 1.01, "HSE06+rVV10": 1.16, "rev-vdW-DF2": 1.04, "RPBE": 1.28}, "deepest_minimum_over_the_solid_metal_eV": {"r²SCAN+rVV10": 0.94}, "top_over_the_solid_metal_eV": {"r²SCAN+rVV10": 2.15}, "deepest_minimum_over_an_adatom_on_the_perfect_sheet_eV": {"r²SCAN+rVV10": -0.05, "HSE06+rVV10": -0.04, "rev-vdW-DF2": -0.05, "RPBE": 0.0}, "top_over_an_adatom_on_the_perfect_sheet_eV": {"r²SCAN+rVV10": 1.15, "HSE06+rVV10": 1.3, "rev-vdW-DF2": 1.19, "RPBE": 1.25}}, "agreement": {"barrier_from_above": "The 4 functionals span 0.13 eV (11% of r²SCAN+rVV10's value), and agree on the sign.", "binding_energy": "The 4 functionals span 0.22 eV (116% of r²SCAN+rVV10's value), and differ in sign.", "top_over_the_free_atom": "The 4 functionals span 0.27 eV (27% of r²SCAN+rVV10's value), and agree on the sign."}, "rates": {"about": "log₁₀ of the passages a second of an atom at the upper landing, by Arrhenius's law with an assumed, and not calculated, attempt frequency of 10¹³ per second. It leaves out getting away on the far side, and the atom's leaving by easier ways.", "at_100_C": {"r²SCAN+rVV10": -3.3, "HSE06+rVV10": -5.1, "rev-vdW-DF2": -3.7, "RPBE": -4.0, "spread_in_decades": 1.8}, "at_400_C": {"r²SCAN+rVV10": 3.9, "HSE06+rVV10": 3.0, "rev-vdW-DF2": 3.7, "RPBE": 3.6, "spread_in_decades": 1.0}}, "landing_from_above": {"height_A": 3.22, "nearest_neighbours_A": {"N": [3.25], "B": [3.32]}, "guest_hirshfeld_moment_muB": 0.74, "guest_bader_charge_e": 0.17, "largest_move_of_a_sheet_atom_A": 0.08, "cell_moment_muB": {"r²SCAN+rVV10": 1.0, "HSE06+rVV10": 1.0, "rev-vdW-DF2": 1.0, "RPBE": 1.0}, "highest_filled_and_lowest_empty_level_from_the_upper_vacuum_eV": {"r²SCAN+rVV10": [-3.15, -2.02], "HSE06+rVV10": [-3.26, -2.04]}}, "top_of_the_path": {"height_A": 0.41, "nearest_neighbours_A": {"H": [2.2, 2.21, 2.34, 2.34, 2.44, 2.44], "N": [2.67, 2.67, 2.7, 2.71], "B": [2.91]}, "guest_hirshfeld_moment_muB": 0.36, "guest_bader_charge_e": 0.53, "largest_move_of_a_sheet_atom_A": 1.76, "cell_moment_muB": {"r²SCAN+rVV10": 1.0, "HSE06+rVV10": 1.0, "rev-vdW-DF2": 1.0, "RPBE": 1.0}, "highest_filled_and_lowest_empty_level_from_the_upper_vacuum_eV": {"r²SCAN+rVV10": [-2.64, -1.72], "HSE06+rVV10": [-2.79, -1.82]}, "energy_of_bending_the_sheet_alone_eV": 0.8}, "path": {"about": "From above to below, in r²SCAN+rVV10. Energies count from the landing from above, and the images' include the smearing's entropy.", "steps": [{"minimum_eV": 0.0, "height_A": 3.22, "nearest_neighbours_A": {"N": [3.25], "B": [3.32]}}, {"hop": "climbed", "top_eV": 0.25, "images_height_A": [3.22, 3.43, 2.53, 2.95, 3.01], "images_eV": [0.0, 0.02, 0.25, 0.06, 0.01], "images_cell_moment_muB": [1.0, 1.0, 1.0, 1.0, 1.0]}, {"minimum_eV": 0.01, "height_A": 3.01, "nearest_neighbours_A": {"H": [2.82], "N": [2.88]}}, {"hop": "climbed", "top_eV": 1.21, "images_height_A": [3.01, 2.53, 3.62, 3.42, 2.53, 0.41, -2.81, -2.5, -3.01], "images_eV": [0.01, 0.25, 0.01, 0.01, 0.34, 1.21, 0.09, 0.19, 0.01], "images_cell_moment_muB": [1.0, 1.0, 1.0, 1.0, 1.0, 1.0, 1.0, 1.0, 1.0], "its_dips_relaxed": [{"minimum_eV": 0.0, "height_A": 3.16, "nearest_neighbours_A": {"N": [3.16], "B": [3.28]}}, {"minimum_eV": 0.01, "height_A": -3.0, "nearest_neighbours_A": {"H": [2.81], "N": [2.87]}}]}, {"minimum_eV": 0.01, "height_A": -3.01, "nearest_neighbours_A": {"H": [2.82], "N": [2.88]}}, {"hop": "a copy of another by symmetry", "top_eV": 0.25, "images_height_A": [-3.01, -2.95, -2.53, -3.43, -3.22], "images_eV": [0.01, 0.06, 0.25, 0.02, 0.0], "images_cell_moment_muB": [1.0, 1.0, 1.0, 1.0, 1.0]}, {"minimum_eV": 0.0, "height_A": -3.22, "nearest_neighbours_A": {"N": [3.25], "B": [3.32]}}], "crosses_this_far_from_the_axis_A": 0.3}, "structures": {"about": "Cartesian positions in Å, from r²SCAN+rVV10, of the guest and of 24 of the sheet's atoms about its way.", "cell": [[14.996, 0.0, 0.0], [-7.498, 12.987, 0.0], [0.0, 0.0, 14.0]], "empty": ["B -2.49 2.89 -0.25", "N -1.26 2.27 -0.64", "B 1.25 -3.62 0.19", "N 1.32 -2.20 0.01", "N 2.57 -0.04 -0.01", "B 0.00 2.96 -0.64", "N 1.26 2.33 -0.90", "N 0.00 4.36 -0.31", "B 2.54 -1.47 0.00", "B 3.76 0.72 -0.18", "B 2.51 2.92 -0.52", "N 3.74 2.17 -0.34", "B -3.75 0.71 0.24", "N -2.59 -0.04 0.63", "N -3.72 2.15 -0.01", "B -1.27 -3.64 0.52", "B -2.57 -1.48 0.64", "N -1.39 -2.25 0.89", "H -0.58 -1.79 1.28", "H -1.76 0.47 0.88", "H -1.28 1.29 -0.89", "H 1.27 1.40 -1.28", "H 1.71 0.46 0.17", "H 0.46 -1.71 -0.17"], "landing_from_above": ["Na 0.21 3.04 2.66", "B -2.50 2.89 -0.25", "N -1.26 2.27 -0.66", "B 1.25 -3.62 0.22", "N 1.32 -2.20 0.06", "N 2.57 -0.04 0.02", "B 0.00 2.96 -0.66", "N 1.26 2.33 -0.90", "N 0.01 4.36 -0.30", "B 2.54 -1.46 0.03", "B 3.76 0.72 -0.17", "B 2.51 2.92 -0.52", "N 3.74 2.17 -0.34", "B -3.75 0.71 0.24", "N -2.60 -0.04 0.64", "N -3.72 2.15 -0.01", "B -1.28 -3.64 0.53", "B -2.57 -1.48 0.64", "N -1.40 -2.25 0.92", "H -0.60 -1.80 1.33", "H -1.77 0.46 0.93", "H -1.28 1.29 -0.88", "H 1.27 1.38 -1.25", "H 1.72 0.45 0.24", "H 0.46 -1.70 -0.10"], "top_of_the_path": ["Na 0.00 0.26 0.48", "B -2.51 2.90 -0.37", "N -1.27 2.26 -0.76", "B 1.30 -3.62 0.59", "N 1.49 -2.24 0.94", "N 2.68 -0.04 0.60", "B 0.00 2.93 -0.68", "N 1.27 2.26 -0.76", "N 0.00 4.34 -0.41", "B 2.64 -1.48 0.56", "B 3.79 0.72 0.08", "B 2.51 2.90 -0.37", "N 3.74 2.15 -0.14", "B -3.79 0.72 0.08", "N -2.68 -0.04 0.60", "N -3.74 2.15 -0.14", "B -1.30 -3.62 0.59", "B -2.64 -1.48 0.56", "N -1.49 -2.24 0.94", "H -0.84 -1.76 1.55", "H -2.06 0.46 1.24", "H -1.36 1.32 -1.11", "H 1.36 1.32 -1.11", "H 2.06 0.46 1.24", "H 0.83 -1.76 1.55"]}, "run_times": ["relaxation with r²SCAN+rVV10 in our DFT code (2 atoms): 4 s on 8 vCPUs (AMD EPYC).", "starting structures, relaxed by the learned potential PET-MAD-S 1.6 (74 atoms): 88 s on 4 vCPUs (AMD EPYC).", "r²SCAN+rVV10 relaxations in our DFT code, with searches for lower electronic states, 21 runs (74 to 75 atoms): 35 to 505 s each on 16 vCPUs (AMD EPYC, Intel Xeon, Intel Xeon 6975P-C).", "a search for resting places and paths, by the learned potential PET-MAD-S 1.6 (75 atoms): 1,496 s on 8 vCPUs (Intel Xeon).", "r²SCAN+rVV10 climbing elastic band in our DFT code, with a search for lower electronic states at its top, 4 runs (75 atoms): 702 to 1,082 s each on 16 vCPUs (AMD EPYC 9755, Intel Xeon).", "single points in our DFT code, with searches for lower electronic states, by r²SCAN+rVV10, rev-vdW-DF2, RPBE, 4 runs (1 to 75 atoms): 43 to 146 s each on 16 vCPUs (AMD EPYC, Intel Xeon).", "HSE06+rVV10 single point in our DFT code, started from r²SCAN+rVV10's, with searches for lower electronic states, 2 runs (75 atoms): 17 to 26 s each on one H100.", "single points in our DFT code, with searches for lower electronic states, by r²SCAN+rVV10 (74 atoms): 40 s on 16 vCPUs (Intel Xeon).", "HSE06+rVV10 single point in our DFT code, started from r²SCAN+rVV10's, with searches for lower electronic states, 2 runs (1 to 74 atoms): 15 to 24 s each on one H200.", "r²SCAN+rVV10 relaxation of the solid metal in our DFT code (1 atoms): 18 s on 8 vCPUs (AMD EPYC)."]}